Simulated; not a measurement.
{"formula": "FeCo7", "space_group": "Fmmm", "property": "electric field gradients and quadrupole couplings", "method": {"name": "r²SCAN", "program": "dft", "known_error": "In our tests on 74 crystals, none a known magnet or with a U, 83 quadrupole couplings lay typically 10% from the measured ones, but small ones can be far off, and in four salts with nearly degenerate d orbitals Fe's Mössbauer splittings were mostly 1.6 to 3 times too large."}, "notes": ["The gradients are for atoms at rest. Vzz is the tensor's principal value of largest size. A coupling is the size of eQVzz/h, for the isotope's tabulated quadrupole moment Q (Stone, IAEA, INDC(NDS)-0833, 2021). A site's number counts its element's sites in the structure's order.", "The gradients are those of the magnetic state, whose order, uneven filling of the orbitals or slight distortion can give a site a gradient or an asymmetry that the structure's symmetry forbids. Where it makes a site's atoms differ, the largest is given. An NQR line leaves out the hyperfine field of that order, which would split it.", "The remaining notes are on the crystal's structure and ground state.", "r²SCAN puts the magnetic metals Cr, Fe and Co too low in energy beside many of their compounds, so one that has been made can seem unstable, most of all where that element is among its competing phases.", "r²SCAN can give a metal moments that are too large, or that the real one lacks, and can choose the wrong order."], "caution": "Some of these results are doubtful; see the notes after them.", "values": {"sites": {"Fe": {"Vzz_1e21_V_per_m2": -0.59, "asymmetry": 0.53}, "Co1": {"Vzz_1e21_V_per_m2": -2.15, "asymmetry": 0.35, "Vzz_axis": "along a (towards a neighbouring Fe)", "isotope": "59Co", "quadrupole_coupling_size_MHz": 21.8, "highest_NQR_line_MHz": 4.62}, "Co2": {"Vzz_1e21_V_per_m2": -1.48, "asymmetry": 0.36, "Vzz_axis": "along c (along its bonds to Co and Fe)", "isotope": "59Co", "quadrupole_coupling_size_MHz": 15.1, "highest_NQR_line_MHz": 3.18}, "Co3": {"Vzz_1e21_V_per_m2": -0.89, "asymmetry": 0.26, "Vzz_axis": "at 90° to its shortest bond (to Co)", "isotope": "59Co", "quadrupole_coupling_size_MHz": 9.0, "highest_NQR_line_MHz": 1.91}}}, "structure": {"cell": {"a": 4.98, "b": 7.047, "c": 9.985}, "sites": [["Fe", "4a", 0, 0, 0], ["Co", "4b", 0, 0, 0.5], ["Co", "8i", 0, 0, 0.2525], ["Co", "16j", 0.25, 0.25, 0.1266]], "relaxed_in": "r²SCAN", "starting_structure": "a calculated one from the Alexandria database"}, "ground_state": {"method": "r²SCAN", "program": "dft", "energy_above_hull_meV_per_atom": 48, "magnetic_order": "ferromagnetic"}, "notes_on_the_results": {"notes": ["By Löwdin's projections, Co1's d orbitals hold 7.76 electrons, and dxy + dx²−y² − (dxz + dyz)/2 − dz² is −0.09, with z along the axis of Vzz; Co2's d orbitals hold 7.77 electrons, and dxy + dx²−y² − (dxz + dyz)/2 − dz² is −0.06, with z along the axis of Vzz; Co3's d orbitals hold 7.77 electrons, and dxy + dx²−y² − (dxz + dyz)/2 − dz² is −0.03, with z along the axis of Vzz. These counts move charge from anions to cations, so they compare only between sites with like neighbours, and to about 0.03 electron. A positive imbalance makes Vzz more positive, but uneven p orbitals, which aren't counted, often outweigh it.", "At Fe, a coarser mesh of k-points may change the gradient by up to a quarter, or by 0.04 × 10²¹ V/m² where it is small."]}, "run_times": {"this_property": ["r²SCAN single point with electric field gradients, 2 runs (8 atoms, spin-polarised): 82 s (2,560 k-points) and 2.0 min (4,608 k-points) on 16 vCPUs (AMD EPYC).", "r²SCAN single point (8 atoms, 1,024 k-points, spin-polarised): 39 s on 16 vCPUs (AMD EPYC).", "Together these used 64 vCPU-minutes."]}}